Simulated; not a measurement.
{"formula": "MnFeF5", "space_group": "C2/c", "property": "dielectric response", "method": {"name": "r²SCAN+U (U = 1.7 eV on Mn and 2.5 eV on Fe) finite displacements for the vibrations and the Born charges, by forces and Berry phases, and HSE06 perturbation theory for the electronic permittivity, at 0 K, in its magnetic order", "program": "dft", "known_error": "In our tests of this method on magnetic insulators in which HSE06 gave a value, most of them with a U, the electronic permittivity was typically 5% from the measured one (12 crystals, whose mean errors reached 10%), and the static one typically 7% (15, many measured at room temperature, whose mean errors reached 21%)."}, "notes": ["Perturbation theory here doesn't take r²SCAN with spin, so the electronic permittivity is HSE06's, on the same structure.", "The indices and the reflectance, at normal incidence, hold well below the gap and above the vibrations, and the polarisability is by Clausius and Mossotti's relation. A single permittivity is a mean over directions, and the single index and the reflectance follow from the mean electronic permittivity. The principal indices are listed lowest first, and the birefringence is their spread.", "Tensors have x along a and y in the plane of a and b, and a Born tensor is that of the atom at its site's listed position, with a row for each direction of the field. An element's sites are numbered in the structure's order.", "The listed frequencies are harmonic, at Γ and transverse, with each degenerate set given once. Stability away from Γ wasn't calculated.", "The remaining notes are on the crystal's structure and ground state.", "A non-collinear magnetic order, of which none was calculated, may be lower.", "In our tests on five chlorides and bromides, the gap in r²SCAN with a U was up to 1.5 eV too narrow. We have tested no fluoride, whose gap may be several eV too narrow.", "r²SCAN+U can choose the wrong magnetic order, or give one to a crystal that really has none."], "values": {"static_permittivity": 11.8, "electronic_permittivity": 2.57, "ionic_permittivity": 9.21, "refractive_index": 1.6, "principal_refractive_indices": [1.527, 1.615, 1.66], "birefringence": 0.132, "reflectance_below_the_gap": 0.053, "electronic_polarisability_Å3_per_formula_unit": 7.54, "static_permittivity_tensor": [[9.09, 0, -5.3], [0, 10.4, 0], [-5.3, 0, 15.8]], "electronic_permittivity_tensor": [[2.67, 0, 0.17], [0, 2.61, 0], [0.17, 0, 2.41]], "born_charges_e": [{"site": "Mn", "mean": 2.46, "tensor": [[2.53, 0, 0.07], [0, 2.5, 0], [0.1, 0, 2.35]]}, {"site": "Fe", "mean": 3.56, "tensor": [[3.64, -0.21, 0.17], [-0.01, 3.59, 0.13], [0.13, 0.14, 3.46]]}, {"site": "F1", "mean": -1.24, "tensor": [[-0.86, 0, 0.59], [0, -1.07, 0], [0.59, 0, -1.79]]}, {"site": "F2", "mean": -1.21, "tensor": [[-0.75, -0.19, 0.19], [-0.12, -1.83, 0.15], [0.2, 0.25, -1.04]]}, {"site": "F3", "mean": -1.18, "tensor": [[-1.9, -0.13, -0.61], [-0.04, -0.68, -0.02], [-0.61, -0.05, -0.97]]}], "infrared_active_frequencies_cm-1": [68, 112, 116, 136, 142, 153, 165, 196, 199, 223, 237, 262, 266, 290, 335, 383, 441, 467, 493, 544, 563], "permittivity_that_each_adds": [3.17, 0.02, 0.8, 0.04, 1.8, 0.11, 0.71, 0.12, 0.27, 0.58, 0.07, 0.29, 0.06, 0.02, 0.0, 0.05, 0.26, 0.33, 0.05, 0.43, 0.04], "other_optical_frequencies_cm-1": [48, 65, 90, 119, 152, 165, 176, 228, 235, 237, 258, 267, 296, 427, 428, 464, 558, 598], "highest_polar_longitudinal_frequency_cm-1": 674}, "structure": {"cell": {"a": 8.672, "b": 6.299, "c": 7.5, "beta": 115.89}, "sites": [["Mn", "4e", 0, 0.4653, 0.25], ["Fe", "4a", 0, 0, 0], ["F", "4e", 0, 0.1034, 0.25], ["F", "8f", 0.0216, 0.2998, 0.9613], ["F", "8f", 0.242, 0.0367, 0.6308]], "relaxed_in": "r²SCAN+U (U = 1.7 eV on Mn and 2.5 eV on Fe)", "starting_structure": "a calculated one from the Alexandria database"}, "ground_state": {"method": "r²SCAN+U", "program": "dft", "energy_above_hull_meV_per_atom": 17, "magnetic_order": "ferrimagnetic"}, "notes_on_the_results": {"notes": ["Of the 9.21 that the ions add to the mean permittivity, 3.17 comes from the vibration at 68 cm⁻¹ (kinetic energy 64% F, 21% Mn and 15% Fe), 1.80 from that at 142 cm⁻¹ (66% F and 28% Mn) and 0.80 from that at 116 cm⁻¹ (56% F and 38% Mn). The polar vibrations' mean frequency, weighted by what each adds and taken over inverse squares, is 101 cm⁻¹.", "The lowest optical vibration's kinetic energy is 98% F, and the highest one's 96% F.", "The structure's symmetry forbids piezoelectricity.", "For comparison, the crystal was relaxed again and calculated wholly in PBEsol, with a U of 3.5 eV on Fe and 3.9 eV on Mn. Its volume there is 0.7% larger. Its gap on the k-mesh is then 1.79 eV. That gives a mean electronic permittivity of 3.01 and a static one of 13.8, with the lowest vibration at 50 cm⁻¹. That relaxation, and any run in PBEsol with phonons or Berry phases, count in this record's times, but not in its values."]}, "run_times": {"this_property": ["r²SCAN+U finite-difference Γ-point phonons with their ground state (14 atoms, 84 k-points, spin-polarised): 3.1 min on 16 vCPUs (Intel Xeon).", "r²SCAN+U single point with Berry-phase polarisation, 22 runs (14 atoms, 144 k-points, spin-polarised): 13 to 34 s each on 16 vCPUs, summing to 8.8 min.", "HSE06 single point (14 atoms, 30 k-points, spin-polarised): 31 s on 16 vCPUs (Intel Xeon).", "HSE06 DFPT permittivity and Born charges with their ground state (14 atoms, 30 k-points, further k-points of its own for the field's response, spin-polarised): 2.7 min on 32 vCPUs (Intel Xeon).", "PBEsol+U single point (14 atoms, 63 k-points, spin-polarised): 14 s on 4 vCPUs (AMD EPYC).", "PBEsol+U single point (14 atoms, 245 k-points, spin-polarised): 12 s on 16 vCPUs (AMD EPYC).", "PBEsol+U relaxation (14 atoms, 63 k-points, spin-polarised, 5 steps): 9 s on 16 vCPUs (AMD EPYC).", "PBEsol+U single point with band energies, 2 runs (14 atoms, 245 k-points, spin-polarised): 12 s (bands at 30 k-points) and 19 s (bands at 121 k-points) on 16 vCPUs.", "PBEsol+U DFPT Γ-point phonons, permittivity and Born charges with their ground state (14 atoms, 84 k-points, further k-points of its own for the field's response, spin-polarised): 81 s on 16 vCPUs (Intel Xeon).", "Together these used 5.4 vCPU-hours."]}}